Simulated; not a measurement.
{"formula": "Bi2ZnFeO6", "space_group": "P4mm", "property": "Bader charges", "method": {"name": "r²SCAN+U (U = 2.5 eV on Fe), with Bader's analysis of the density", "program": "our DFT code", "known_error": "In our tests on over 100 crystals, our DFT code's and VASP's mean charges of an element differed by 0.01 e in the median, and by about 0.3 e at most, in perchlorates, where our DFT code's match a calculation with all the electrons."}, "notes": ["Sites are numbered by element in the order of the structure's list, and are given only where an element's atoms differ by 0.05 e or more.", "A Bader charge is not an oxidation state: in a salt it's usually smaller, and in an alloy it also counts how the atoms share the space.", "Our own script averages the atoms' charges, and gives any maximum of the density on a bond between two like atoms of a non-metal or metalloid to those atoms.", "Electrons between the atoms, as in an electride, count as an atom's unless the density has a maximum there.", "The values leave out spin–orbit coupling.", "The remaining notes are on the crystal's structure and ground state.", "r²SCAN+U can choose the wrong magnetic order, or give one to a crystal that really has none."], "caution": "The crystal's structure or ground state is in some doubt; see the notes after the results.", "structure": {"cell": {"a": 5.205, "c": 4.771}, "sites": [["Bi", "2c", 0.5, 0, 0], ["Zn", "1a", 0, 0, 0.4616], ["Fe", "1b", 0.5, 0.5, 0.4149], ["O", "1a", 0, 0, 0.858], ["O", "1b", 0.5, 0.5, 0.8047], ["O", "4d", 0.2561, 0.2561, 0.2935]], "relaxed_in": "r²SCAN+U (U = 2.5 eV on Fe)", "starting_structure": "a calculated one from the Alexandria database"}, "values": {"mean_charges_e": {"Bi": 1.96, "Zn": 1.36, "Fe": 1.88, "O": -1.19}, "charges_of_unlike_sites_e": {"O1": -1.23, "O2": -1.24, "O3": -1.17}, "mean_basin_volumes_Å3": {"Bi": 18.4, "Zn": 9.5, "Fe": 7.8, "O": 12.5}}, "ground_state": {"method": "r²SCAN+U", "program": "our DFT code", "energy_above_hull_meV_per_atom": 101, "magnetic_order": "antiferromagnetic"}, "notes_on_the_results": {"notes": ["The remaining notes are on the crystal's structure and ground state.", "The Fe ions lie on a symmetry axis and, by a rough count from the net moment, may have their d level partly filled, and no run started from a Jahn–Teller distortion that alternates from ion to ion. So r²SCAN+U could have missed a gap that needs such a distortion, or an order of the orbitals or charges.", "The crystal comes out as a metal with its U, which suits insulators: a U favours moments, and an order of charges or orbitals that would open a gap can be missed."]}, "run_times": {"this_property": ["Our DFT code, r²SCAN+U single point with Bader charges (20 atoms, 384 k-points, spin-polarised): 34 s on 16 vCPUs (AMD EPYC)."]}}